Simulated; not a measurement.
{"formula": "C7H7Br2N", "space_group": "P2_1/c", "property": "Bader charges", "method": {"name": "r²SCAN+rVV10, with Bader's analysis of the density", "program": "our DFT code", "known_error": "In our tests on over 100 crystals, our DFT code's and VASP's mean charges of an element differed by 0.01 e in the median, and by about 0.3 e at most, in perchlorates, where our DFT code's match a calculation with all the electrons."}, "notes": ["Sites are numbered by element in the order of the structure's list, and are given only where an element's atoms differ by 0.05 e or more.", "A Bader charge is not an oxidation state: in a salt it's usually smaller, and in an alloy it also counts how the atoms share the space.", "Our own script averages the atoms' charges, and gives any maximum of the density on a bond between two like atoms of a non-metal or metalloid to those atoms.", "The remaining notes are on the crystal's structure and ground state.", "In a crystal of molecules, the gap in r²SCAN+rVV10 was typically 35 to 45% narrower than by G₀W₀ in our tests."], "structure": {"cell": {"a": 9.229, "b": 12.612, "c": 7.254, "beta": 110.53}, "sites": [["C", "4e", 0.0482, 0.1468, 0.3421], ["C", "4e", 0.0606, 0.6823, 0.6436], ["C", "4e", 0.074, 0.7076, 0.1476], ["C", "4e", 0.1789, 0.1982, 0.3352], ["C", "4e", 0.1823, 0.1912, 0.8386], ["C", "4e", 0.1878, 0.615, 0.6276], ["C", "4e", 0.3208, 0.1333, 0.8322], ["H", "4e", 0.0412, 0.0608, 0.3385], ["H", "4e", 0.1469, 0.5391, 0.5565], ["H", "4e", 0.1778, 0.6709, 0.1394], ["H", "4e", 0.2595, 0.6559, 0.5593], ["H", "4e", 0.2773, 0.1539, 0.3276], ["H", "4e", 0.2978, 0.0498, 0.7971], ["H", "4e", 0.3756, 0.1709, 0.7388], ["N", "4e", 0.0652, 0.1321, 0.8494], ["Br", "4e", 0.3348, 0.5775, 0.8937], ["Br", "4e", 0.484, 0.1351, 0.0983]], "relaxed_in": "r²SCAN+rVV10", "starting_structure": "a measured one from the Crystallography Open Database"}, "values": {"mean_charges_e": {"C": 0.14, "H": 0.09, "N": -1.29, "Br": -0.18}, "charges_of_unlike_sites_e": {"C1": -0.04, "C2": 0.58, "C3": -0.03, "C4": -0.03, "C5": 0.58, "C6": -0.04, "C7": -0.03}, "mean_basin_volumes_Å3": {"C": 9.5, "H": 6.3, "N": 16.0, "Br": 35.1}}, "ground_state": {"method": "r²SCAN+rVV10", "program": "our DFT code", "energy_above_hull_meV_per_atom": 240, "magnetic_order": "none"}, "notes_on_the_results": {"notes": ["The remaining notes are on the crystal's structure and ground state.", "Its volume ends 7% smaller than in the measured structure from which it began. The calculation leaves out thermal and zero-point expansion."]}, "run_times": {"this_property": ["Our DFT code, r²SCAN+rVV10 single point with Bader charges (68 atoms, 48 k-points): 27 s on 16 vCPUs (AMD EPYC)."]}}